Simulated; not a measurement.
{"material": "a (100) superlattice of anatase TiO₂ and SnO₂, with 2 and 2 planes of cations in turn, stress-free", "wanted": "its energy against competing phases", "series": ["a (hkl) superlattice of anatase TiO₂ and SnO₂, with 2 and 2 planes of cations in turn, stress-free: the layers' plane changes", "a (100) superlattice of anatase TiO₂ and SnO₂, stress-free: the number of planes of each changes", "a (100) superlattice of anatase TiO₂ and another oxide, with 2 and 2 planes of cations in turn, stress-free: that oxide changes"], "method": "Plane-wave PAW DFT in VASP 6.6.1 (a patched build, r10), at 0 K and without spin, in a neutral periodic cell, Ti₈Sn₈O₃₂. It has a cutoff of 600 eV, mostly the GW potentials, a correction for Pulay stress, and 4 k-points, moved a quarter of a step off Γ. The learned potential PET-MAD searched for distortions from 34 shaken starts, and PBEsol relaxed its lowest minimum. Each functional relaxed the atoms and the lattice itself, and went on downhill wherever a vibration at Γ was unstable, alone or with a strain, whose stiffness was taken from the learned potential. So only distortions with this cell's period were tried. Each other phase has its own search and relaxations, in a cell and on a k-mesh of its own. HSE06's energies are for the r²SCAN+rVV10 structures, as PBEsol's on a fine k-mesh plus the hybrid's change from it on a coarse one.", "definitions": "A formula unit is that of the undoped host, TiO₂, with its share of any added or missing atoms. Energies have no zero-point or thermal part, and no surfaces. A cell's framework is the bonds of the cations on Ti's sites, up to 1.3 times each one's mean length. The cell counts as its phase while it keeps most of the ideal framework's bonds, gains few others, and keeps roughly its shape, so it may be tilted, distorted, or rebuilt around a dopant. Coordinations are Hoppe's effective ones. Other compounds of these elements, which weren't tried, may lie lower.", "known_errors": ["Against measurements, where the first method is judged by marks that were set beforehand.", "The enthalpy from undoped rutile to anatase, brookite and α-PbO₂-type TiO₂, in r²SCAN+rVV10, PBEsol, the LDA and HSE06: 3 changes are off by 169%, 287%, 240% and 305% of their mean size (mark 50%); the sign is right in 0, 0, 0 and 0 of 3 (mark 100%). That misses.", "No superlattice has a check against measurements.", "No energy of splitting has a check against measurements.", "In four cases, finer k-meshes moved these energies by up to 1.5 meV per formula unit (6% of that difference), and HSE06's by up to 4 meV (1% of that one).", "The learned potential slightly favours polar forms. Of the first 135 cells that were searched again from another seed, two ended lower, by 1 and 4 meV per formula unit. "], "a_formula_unit_could_split_into": {"anatase TiO₂": 0.5, "rutile SnO₂": 0.5}, "its energy over the compounds into which it could split, in meV per formula unit": {"r²SCAN+rVV10": 224.3, "PBEsol": 182.7, "LDA": 213.1, "HSE06": 172.2, "methods_agree_on_the_sign": "yes"}, "each_phase_in_r²SCAN+rVV10": {"anatase": {"space_group": "Pmna", "a_b_c_A": [3.85, 3.915, 9.933], "volume_per_formula_unit_A3": 37.42, "mean_bond_A_and_coordination": {"Ti": [1.961, 5.7], "Sn": [2.037, 6.0]}, "framework's_bonds": {"ideal": 96, "lost": 0, "new": 0}, "largest_shift_from_an_ideal_site_A": 0.1, "HSE06_gap_eV": 4.67}, "anatase TiO₂": {"space_group": "I4_1/amd", "a_b_c_A": [3.775, 3.775, 9.528], "volume_per_formula_unit_A3": 33.94, "mean_bond_A_and_coordination": {"Ti": [1.945, 6.0]}, "framework's_bonds": {"ideal": 48, "lost": 0, "new": 0}, "largest_shift_from_an_ideal_site_A": 0.0, "HSE06_gap_eV": 3.69}, "rutile SnO₂": {"space_group": "P4_2/mnm", "a_b_c_A": [4.747, 4.747, 3.201], "volume_per_formula_unit_A3": 36.07, "mean_bond_A_and_coordination": {"Sn": [2.061, 6.0]}, "framework's_bonds": {"ideal": 48, "lost": 0, "new": 0}, "largest_shift_from_an_ideal_site_A": 0.01, "HSE06_gap_eV": 2.91}}, "run_times": ["a search with the learned potential PET-MAD, 3 runs (24 to 48 atoms): 56 to 119 s each on 16 vCPUs (AMD EPYC, Intel Xeon).", "PBEsol relaxation in VASP, 2 runs (48 atoms): 303 to 550 s each on 32 vCPUs (AMD EPYC).", "PBEsol forces on displaced atoms in VASP, 2 runs (48 atoms): 2,033 to 2,898 s each on 32 vCPUs (AMD EPYC).", "r²SCAN+rVV10 relaxation in VASP, 2 runs (48 atoms): 1,353 to 2,083 s each on 32 vCPUs (AMD EPYC, Intel Xeon).", "PBEsol permittivity and Born charges by perturbation theory in VASP, 2 runs (48 atoms): 3,212 to 3,896 s each on 32 vCPUs (AMD EPYC, Intel Xeon).", "r²SCAN+rVV10 forces on displaced atoms in VASP, 2 runs (48 atoms): 1,749 to 2,125 s each on 32 vCPUs (AMD EPYC, Intel Xeon).", "r²SCAN+rVV10 relaxation under constant forces in VASP (48 atoms): 1,112 s on 32 vCPUs (AMD EPYC).", "r²SCAN+rVV10 levels on a fine mesh in VASP (48 atoms): 1,386 s on 32 vCPUs (AMD EPYC).", "PBEsol relaxation under constant forces in VASP (48 atoms): 394 s on 32 vCPUs (Intel Xeon).", "PBEsol levels on a fine mesh in VASP, 2 runs (48 atoms): 1,384 to 1,387 s each on 32 vCPUs (AMD EPYC).", "LDA relaxation in VASP (48 atoms): 541 s on 32 vCPUs (AMD EPYC).", "LDA forces on displaced atoms in VASP (48 atoms): 1,316 s on 32 vCPUs (Intel Xeon).", "LDA permittivity and Born charges by perturbation theory in VASP (48 atoms): 3,795 s on 32 vCPUs (AMD EPYC).", "LDA relaxation under constant forces in VASP (48 atoms): 620 s on 32 vCPUs (AMD EPYC).", "LDA levels on a fine mesh in VASP (48 atoms): 1,097 s on 32 vCPUs (AMD EPYC).", "HSE06 single point in VASP, 3 runs (24 to 48 atoms): 485 to 1,571 s each on 32 vCPUs (AMD EPYC, Intel Xeon).", "dielectric-dependent hybrid single point in VASP (48 atoms): 2,295 s on 32 vCPUs (AMD EPYC).", "PBEsol relaxation in VASP, 4 runs (24 atoms): 154 to 585 s each on 16 vCPUs (AMD EPYC, Intel Xeon).", "PBEsol forces on displaced atoms in VASP, 2 runs (24 atoms): 558 to 758 s each on 16 vCPUs (AMD EPYC).", "r²SCAN+rVV10 relaxation in VASP, 3 runs (24 atoms): 640 to 1,258 s each on 16 vCPUs (AMD EPYC, Intel Xeon).", "PBEsol permittivity and Born charges by perturbation theory in VASP, 2 runs (24 atoms): 895 to 1,533 s each on 16 vCPUs (AMD EPYC).", "r²SCAN+rVV10 forces on displaced atoms in VASP, 3 runs (24 atoms): 772 to 898 s each on 16 vCPUs (AMD EPYC, Intel Xeon).", "LDA relaxation in VASP, 2 runs (24 atoms): 190 to 320 s each on 16 vCPUs (AMD EPYC, Intel Xeon).", "LDA forces on displaced atoms in VASP, 2 runs (24 atoms): 302 to 532 s each on 16 vCPUs (AMD EPYC).", "PBEsol levels on a fine mesh in VASP, 2 runs (24 atoms): 229 to 258 s each on 16 vCPUs (AMD EPYC, Intel Xeon)."]}